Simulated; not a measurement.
{"fragment": "HCO", "formula": "CHO", "face": "Ir(100)", "about": "Part of a network of reactions for the thermal atomic layer deposition of Ir on itself. The slab was cut from the crystal at rev-vdW-DF2's lattice (a = 3.859 Å), and is 7.7 Å thick, with its lowest 60% of atoms held. In rev-vdW-DF2 its surface energy is 22% above that of the lowest face that was tried, (111). In rev-vdW-DF2's tests of this slab with Cl, CO and an adatom, a finer k-mesh than the energies' moved an energy of adsorption by up to 0.009 eV (0.5%), a wider cell (where the site was the same) by 0.02 eV (0.9%), and more held layers by 0.06 eV (3.3%), where the percentages are of those energies' mean size. This face is as it was cut. A real clean Ir(100) takes on a denser, nearly hexagonal top layer, which many adsorbates undo, and which wasn't calculated.", "method": "Plane-wave PAW DFT. rev-vdW-DF2 made the structures and vibrations, from starts that learned potentials proposed, and r²SCAN+rVV10, optB88-vdW and RPBE are single points on those structures. optB88-vdW is close kin to rev-vdW-DF2, so their agreement shows little, and RPBE has no dispersion, so it binds large fragments too weakly. A star marks what is adsorbed. Each fragment is alone in its cell on a clean face, where a film that grows is crowded and rough. Energies are electronic, with no zero-point energy unless they say so. The slab is Ir80, with its lowest 48 atoms held, in a cell of 1.19 nm² by 22.5 Å, with a dipole correction. Its k-mesh is 2×2 shifted for structures and 3×3 shifted for energies, which are extrapolated from a Gaussian smearing of 0.2 eV. Each energy had a search for lower electronic states. rev-vdW-DF2's also tested for a magnet, and the other methods have spin only where it found one. Free molecules and solids were relaxed in rev-vdW-DF2 too, in cells and meshes of their own, and each method has one cutoff for them and the slab. Atoms count as bonded within 1.22 times the sum of their covalent radii plus 0.1 Å, and hollows of different stacking aren't told apart. Wavenumbers are with the slab held still, so by the reduced mass the stretch of a bond to one of its atoms is too low, by up to about half where that atom is much the lighter.", "search": "The learned potential PET-MAD relaxed 40 starts, which were made by docking it at random sites. It then tried 16 changes to the lowest. Another learned potential relaxed 96 more starts. DFT relaxed 2 of the proposed structures.", "known_errors": ["Against 9 binding energies of H, O and small molecules on Ru, Rh and Ir, derived from measurements, the mean absolute error was 0.33 eV (29% of the mean size) in rev-vdW-DF2, 0.49 (43%) in r²SCAN+rVV10, 0.33 (29%) in optB88-vdW and 0.29 (25%) in RPBE. In rev-vdW-DF2, all of them were too strong. RPBE's error is mostly that of NH₃ and two alkanes, which it binds too weakly or not at all. In rev-vdW-DF2, 7 differences between them of over 0.2 eV (0.61 on average) were 25% off, and 100% had the right sign. So rev-vdW-DF2 missed our pass mark (0.2 eV and 25%, with differences under 50% off and 85% right in sign). Trends between faces are barely tested. No measured case had a halogen, a precursor or a large ligand, or was on Mo or a compound.", "A random 75 early fragments were searched again, about three times as hard and from another seed. In rev-vdW-DF2 that found a state over 0.1 eV lower (3% of a mean formation energy) in 6 of them, by at most 0.8 eV. The larger ones among them had had about 50 to 65 starts on PET-MAD, where later ones have 112."], "first_starts_that_became_something_else_on_PET-MAD": {"CO* + H*": 4}, "formation_energy_eV": {"reaction": "CH4(g) + H2O(g) → HCO* + 2.5 H2(g)", "rev-vdW-DF2": 0.74, "r²SCAN+rVV10": 0.75, "optB88-vdW": 0.74, "RPBE": 1.52, "range": "0.78 eV, 83% of their mean size (0.01 eV without RPBE)", "signs": "agree"}, "in_rev-vdW-DF2": {"bonded": "C to 2 Ir; O to 2 Ir", "bonds_to_the_slab_Å": {"C1–Ir(s)": [2.07, 2.07], "O3–Ir(s)": [2.14, 2.14]}, "own_bonds_Å": {"C1–H2": 1.1, "C1–O3": 1.4}, "bader_charge_e": -0.58, "bader_charges_e": {"C1": 0.25, "H2": 0.09, "O3": -0.92}, "work_function_eV": {"clean": 5.81, "with_it": 5.63}, "d_band_centre_of_the_bonded_atoms_when_clean_eV": -2.02, "largest_move_of_a_slab_atom_Å": 0.09, "wavenumbers_cm-1": "276 311 386 449 587 725 891 1172 2954", "poses_and_their_eV_above_it_on_the_structures_mesh": [["C to 2 Ir; O to 2 Ir", 0.0], ["C to 1 Ir; O to 1 Ir", 0.15]], "structure_Å": "C1 0.00 0.00 1.46; H2 0.00 -0.44 2.47; O3 0.00 1.40 1.54; Ir(s) -1.35 -0.74 0.07; Ir(s) 1.35 -0.74 0.07; Ir(s) -1.43 1.99 0.05; Ir(s) 1.43 1.99 0.05"}, "run_times": ["a search for a fragment's poses with the learned potential PET-MAD (83 atoms): 143 s on 16 vCPUs (AMD EPYC).", "relaxations with a learned potential, and not DFT (83 atoms): 15 s on one shared H100.", "rev-vdW-DF2 relaxation of a slab, 3 runs (80 to 83 atoms): 58 to 131 s each on 16 vCPUs (Intel Xeon).", "rev-vdW-DF2 single point on a slab, with a search for lower electronic states, 3 runs (80 to 83 atoms): 42 to 513 s each on 16 vCPUs (AMD EPYC).", "r²SCAN+rVV10 single point on a slab, with a search for lower electronic states, 2 runs (80 to 83 atoms): 184 to 379 s each on 16 vCPUs (AMD EPYC, Intel Xeon).", "optB88-vdW single point on a slab, with a search for lower electronic states, 2 runs (80 to 83 atoms): 77 to 99 s each on 16 vCPUs (AMD EPYC, Intel Xeon).", "RPBE single point on a slab, with a search for lower electronic states, 2 runs (80 to 83 atoms): 60 to 84 s each on 16 vCPUs (AMD EPYC, Intel Xeon).", "rev-vdW-DF2 force constants of an adsorbate by finite differences in the DFT code (83 atoms): 388 s on 16 vCPUs (AMD EPYC)."]}